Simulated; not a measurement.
{"formula": "BaHfS3", "space_group": "R-3c", "property": "elastic stiffness", "method": {"name": "r²SCAN, from the stresses under small strains with the atoms relaxed, at 0 K", "program": "dft", "known_error": "In our tests of r²SCAN on semiconductors and insulators without moments, the bulk modulus was typically 6% from the measured one (167 crystals), and the shear modulus 4%, mostly too high (57)."}, "notes": ["The values leave out spin–orbit coupling.", "The remaining notes are on the crystal's structure and ground state.", "The gap in r²SCAN is typically 20 to 30% too narrow, by our tests.", "With spin–orbit coupling a gap in r²SCAN is usually too narrow, so it needn't be nearer the real one than the gap without."], "caution": "Some of these results are doubtful; see the notes after them.", "values": {"bulk_modulus_GPa": null, "shear_modulus_GPa": null, "young_modulus_GPa": null, "poisson_ratio": null, "elastically_stable": null, "elastic_constants_GPa": null, "density_g_per_cm3": 5.54}, "structure": {"cell": {"a": 7.092, "c": 17.005}, "sites": [["Ba", "6a", 0, 0, 0.25], ["Hf", "6b", 0, 0, 0], ["S", "18e", 0.4467, 0, 0.25]], "relaxed_in": "r²SCAN", "starting_structure": "a calculated one from the Alexandria database"}, "ground_state": {"method": "r²SCAN", "program": "dft", "energy_above_hull_meV_per_atom": 7, "magnetic_order": "none"}, "notes_on_the_results": {"notes": ["A strain of about 1% moves atoms by up to 0.20 Å, too far for the stresses to be taken as linear in it, so there are no reliable elastic constants. The crystal is very soft along that motion, or unstable. Atoms of the site S move furthest, one of them roughly along [11−1], under the strain ε₃ = +1%, ε₄ = +0.8%, ε₅ = −1.3% (x along a and y in the plane of a and b).", "A linear fit to the stresses all the same gives, in GPa, C₁₁ = 80.5, C₁₂ = 112, C₁₃ = 53.2, C₃₃ = 115, C₄₄ = 14.3, C₁₄ = 35.0 (atoms relaxed under strains of about 1%, x along a and y in the plane of a and b). By those the crystal would be mechanically unstable, but such a fit can't show that it is. These numbers may be far off, and don't count as results.", "The remaining notes are on the crystal's structure and ground state.", "The crystal lies 7 meV per atom above another structure of this formula, one from the Materials Project in space group Pnma."]}, "run_times": {"this_property": ["r²SCAN relaxation in a fixed cell for the elastic constants, 4 runs (10 atoms, 80 k-points, 5 steps): 7 to 21 s each on 16 vCPUs, summing to 56 s."]}}